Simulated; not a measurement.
{"formula": "LiH2PO4", "space_group": "Pna2_1", "property": "piezoelectric response", "method": {"name": "r²SCAN, from the Berry phases and stresses of strained cells, the Born charges and the vibrations at Γ, at 0 K", "program": "dft", "known_error": "In our tests of r²SCAN on three crystals like wurtzite, d₃₃ was 2 to 20% from the measured one, and a soft crystal's coefficients, or those whose electrons' and atoms' parts largely cancel, can be much further off."}, "notes": ["The H nuclei's zero-point motion is left out, and can change the response greatly where a hydrogen bond is short or a group of atoms turns easily.", "The coefficients are the independent ones of one domain, in Voigt's notation, with x along a and y in the plane of a and b. e is for a held strain, and d for a free crystal. Both change sign in the inverted crystal.", "The remaining notes are on the crystal's structure and ground state.", "The gap in r²SCAN is typically 20 to 30% too narrow, by our tests."], "caution": "Some of these results are doubtful; see the notes after them.", "values": {"largest_longitudinal_e_C_per_m2": 0.28, "largest_longitudinal_d_pC_per_N": 4.3, "largest_shear_d_pC_per_N": 7.6, "size_of_hydrostatic_d_pC_per_N": 5.0, "largest_longitudinal_g_mV_m_per_N": 95.1, "largest_thickness_coupling_k2_percent": 2.5, "largest_shear_thickness_coupling_k2_percent": 3.3, "largest_clamped_film_e31f_C_per_m2": 0.09, "largest_harvesting_figure_GPa": 0.19, "e_C_per_m2": {"e15": 0.01, "e24": 0.17, "e31": 0.14, "e32": 0.14, "e33": 0.27}, "d_pC_per_N": {"d15": 0.5, "d24": 7.6, "d31": 0.5, "d32": 0.7, "d33": 3.7}, "elastic_constants_GPa": {"C11": 46.6, "C12": 20.7, "C13": 26.8, "C22": 63.1, "C23": 21.1, "C33": 63.2, "C44": 22.6, "C55": 22.8, "C66": 23.4}}, "structure": {"cell": {"a": 6.249, "b": 7.606, "c": 6.862}, "sites": [["Li", "4a", 0.0128, 0.2299, 0], ["H", "4a", -0.0217, 0.1055, 0.5627], ["H", "4a", 0.0452, 0.6415, 0.8859], ["P", "4a", 0.2022, 0.571, 0.1732], ["O", "4a", 0.0667, 0.4087, 0.1936], ["O", "4a", 0.0695, 0.004, 0.5994], ["O", "4a", 0.1154, 0.6951, 0.0057], ["O", "4a", 0.2293, 0.6854, 0.3495]], "relaxed_in": "r²SCAN", "starting_structure": "a measured one from the Crystallography Open Database"}, "ground_state": {"method": "r²SCAN", "program": "dft", "energy_above_hull_meV_per_atom": 0, "magnetic_order": "none"}, "notes_on_the_results": {"notes": ["The longitudinal e is largest in size along (x, y, z) = (0.00, 0.50, 0.87), at +0.28 C/m². Of that, +0.03 comes from the electrons with the atoms held, and +0.25 from the atoms' shifts, to which the vibration at 1065 cm⁻¹ (67% O and 29% P, by kinetic energy) gives +0.22.", "A plate's most nearly longitudinal thickness vibration has a coupling k² of up to 2.5%, with the plate's normal along (x, y, z) = (0.00, 0.58, 0.82). Along it, the static permittivity with the cell held is 5.1, and the stiffness against stretching is 65 GPa. A shear thickness vibration's k² is up to 3.3%, with the normal along b. Its motion is along (x, y, z) = (0.00, 0.00, 1.00), with an e of 0.17 C/m² in size and a stiffness at zero field of 22.6 GPa. The static permittivity along that normal is 4.2.", "In a film that its substrate holds in the plane, the transverse coefficient e₃₁,f, which is the charge on its faces for a stretch in the plane, is up to 0.09 C/m² in size, with the film's normal along (x, y, z) = (0.80, 0.28, 0.53). With that normal, e₃₁,f is +0.09 C/m² for a stretch along (x, y, z) = (−0.60, 0.38, 0.70), against +0.01 for one across that. Of the +0.09, −0.11 comes from the electrons with the atoms held, and +0.20 from the atoms' shifts. The harvesting figure e₃₁,f²/ε is up to 0.19 GPa, with the normal along (x, y, z) = (0.82, 0.37, 0.45), where the film's relative permittivity is 4.6.", "In size, the largest longitudinal d is 4.3 pC/N, along (x, y, z) = (0.00, 0.63, 0.78). The largest voltage coefficient g of a plate with electrodes on its faces, which is d over the free crystal's permittivity, both along its normal, is 95.1 mV m/N, along (x, y, z) = (0.00, 0.71, 0.70). The largest shear coefficient of any cut is 7.6 pC/N in size, with the field along b, and the shear in a plane that contains the field. The hydrostatic coefficient, which is the polarisation that an equal pressure on all sides gives, is 5.0 pC/N in size. For a field along the polar axis, in whichever sense gives the larger result, the least of the three principal strain coefficients is 0.5 pC/N. That is no further from zero than its error of 0.8 pC/N, so its sign isn't settled."]}, "run_times": {"this_property": ["r²SCAN DFPT Γ-point phonons, permittivity and Born charges with their ground state (32 atoms, 36 k-points, further k-points of its own for the field's response): 71 s on 16 vCPUs (AMD EPYC).", "r²SCAN single point with Berry-phase polarisation (32 atoms, 4×4×4 k-mesh): 23 s on 4 vCPUs (AMD EPYC).", "r²SCAN single point with Berry-phase polarisation, 6 runs (32 atoms, 4×4×4 k-mesh): 10 to 13 s each on 16 vCPUs (AMD EPYC), summing to 67 s.", "Together these used 38 vCPU-minutes."]}}